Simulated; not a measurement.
{"material": "amorphous SiO₂/largely crystalline HfO₂ with an oxide layer of 50% Ba and 50% Nb", "family": "dipole layers between amorphous silica and largely crystalline hafnia", "design": {"dopant": "Ba", "codopant": "Nb", "share": 50}, "added_cations_1e14_per_cm2": {"Ba": 3.63, "Nb": 3.63}, "method": "Learned potentials made this structure. NEP89 quenched the two films, and PET-MAD relaxed them, and then, with every mass set to 25 u, melted the middle of the stack at 5000 K, held it at 3200 K for 4.5 ps, cooled it to 1400 K in 9 ps and then to 100 K, and relaxed it. r²SCAN at 500 eV (PAW, Γ point, dipole correction) then relaxed it for up to 12 steps, towards 0.12 eV/Å. Atoms tagged 0 stayed where the potentials put them, and those tagged 2 moved as one body. The undoped stacks' and crystalline oxides' values were calculated beforehand in the DFT code, with the same PAW files. A threshold shift is the vacuum step of a blank, which is the same stack with a layer of HfO₂, less this stack's.", "check_against_measurements": "This method missed its check: for six elements, differences between mean shifts were 0.32 V off, where 0.25 was allowed and predicting no change gives 0.44. That supports a large change's direction, and not its size. The other quantities are unchecked. No measured shift was compared for Ba. No measured shift was compared for Nb.", "limits": "There is no silicon channel, gate metal or fixed charge, and the layer was put at the interface by hand. The potentials have no explicit long-range electrostatics. PET-MAD's energies favour large dipoles more than r²SCAN's do, so it probably exaggerates differences between layers. The slab's free faces can set its gap. The melt's height is fixed by an assumed volume for each oxide, which the added thickness mostly repeats.", "note": "This is one small glass. Its step scatters from glass to glass by 0.6 to 1.2 V, depending on the layer, so only the mean of many is a prediction. A state's shares are as the DFT code divides it among the atoms, and another division would give other shares.", "zero_of_the_shifts": "The blank only adds HfO₂ to HfO₂, which should shift nothing, yet its vacuum step lies 0.26 ± 0.05 V from that of the stack with no layer, for an unknown cause. So the zero of these shifts is unsure by about that much, and those from the blank were mostly more negative than the measured ones.", "threshold_shift_of_all_cells_V": {"mean": -0.804, "standard_error": 0.074, "cells": 128, "mean_from_the_stack_with_no_layer": -0.539}, "r2SCAN": {"vacuum_step_hafnia_less_silica_eV": -1.288, "slab_gap_eV": 2.901, "highest_filled_state_shares": {"O": 0.94, "Si": 0.05, "Hf": 0.0, "Nb": 0.0, "Ba": 0.01}, "lowest_empty_state_shares": {"O": 0.34, "Si": 0.0, "Hf": 0.06, "Nb": 0.6, "Ba": 0.01}, "threshold_shift_V": 0.143, "largest_force_left_eV_per_angstrom": 0.091, "dopants": {"Ba": {"effective_coordination_number": 6.21, "oxygen_bond_angstrom": 2.759, "share_of_its_oxygens_on_Si": 0.36, "share_of_its_oxygens_on_Hf": 0.44}, "Nb": {"effective_coordination_number": 4.61, "oxygen_bond_angstrom": 1.923, "share_of_its_oxygens_on_Si": 0.22, "share_of_its_oxygens_on_Hf": 0.5}}, "Si_O_Si_bridges": 45, "oxygens_on_one_Si": 6, "O_O_bonds": 0}, "structure_from_the_learned_potentials": {"cell_angstrom": [10.5, 10.5, 30.0], "elements": "O O O O O O O O O Si O O Si Si O Si Si Si O O O O O O O Si O O O O O Si O O O O O O O O O O Si Si Si O Si O O O Si O O O Si Si O O Si Si Si O Si O Si Si O O Si O Si Si O Hf O O Hf Hf Hf O O Hf Hf O O O O Hf O O O O Hf Hf Hf Hf Hf O O O O Hf Hf O O O Hf O Hf O O O Hf Hf O O Hf O O Hf O Hf O O O Hf Hf O O O O O O Hf O O O O O O O O O O O O O Nb O O Nb Nb O O Ba O O Ba Ba O Nb O O Ba O O", "tags": "0110111011010100010100100010011100100001110011011111110100010000010011112111221212211112112211111122211222221222112122222212122111112212221211111111111111111111111111", "positions_angstrom": [[2.528, 2.356, 7.904], [2.888, 8.482, 11.107], [9.281, 0.484, 10.662], [9.384, 2.866, 5.631], [2.706, 3.418, 12.436], [0.372, 4.369, 11.604], [2.013, 9.71, 13.548], [5.701, 1.542, 8.289], [4.918, 1.42, 10.672], [1.752, 8.027, 10.052], [9.777, 0.232, 5.901], [0.967, 6.782, 10.735], [1.121, 2.605, 8.678], [9.692, 2.139, 13.595], [4.651, 5.591, 5.361], [5.046, 5.304, 8.516], [5.757, 1.38, 6.676], [9.819, 9.673, 9.895], [10.267, 6.33, 7.717], [0.541, 2.039, 12.732], [6.161, 8.542, 8.019], [0.676, 4.146, 8.521], [1.112, 6.337, 13.34], [8.3, 8.687, 6.349], [2.06, 7.514, 8.502], [2.782, 2.344, 6.285], [6.903, 0.11, 11.752], [6.246, 7.569, 5.576], [6.214, 5.723, 7.484], [9.267, 6.459, 12.13], [0.899, 9.415, 10.0], [0.35, 5.921, 11.966], [2.756, 3.814, 5.597], [6.211, 10.37, 6.202], [7.317, 2.279, 10.246], [10.495, 1.789, 7.836], [9.468, 9.701, 8.355], [2.093, 6.323, 6.192], [4.251, 1.66, 6.063], [5.327, 9.204, 10.269], [1.301, 2.3, 10.244], [9.128, 8.382, 10.552], [6.706, 8.83, 6.522], [8.045, 3.649, 6.218], [3.16, 9.014, 12.636], [8.409, 2.014, 12.627], [3.29, 5.213, 6.18], [3.087, 5.639, 15.077], [8.577, 6.126, 15.392], [4.781, 6.67, 9.365], [5.347, 10.463, 11.289], [5.429, 3.964, 9.416], [7.322, 4.802, 17.334], [7.014, 7.125, 10.37], [1.117, 7.121, 7.231], [7.984, 1.234, 11.293], [1.428, 1.684, 5.636], [7.371, 4.934, 5.389], [9.78, 4.975, 8.483], [1.375, 3.044, 11.717], [6.162, 5.963, 5.878], [6.855, 2.518, 6.241], [9.676, 9.382, 6.784], [8.59, 4.231, 7.657], [10.389, 1.69, 6.205], [5.852, 7.9, 9.493], [3.717, 4.89, 7.71], [0.492, 8.458, 6.539], [2.388, 6.829, 14.321], [9.05, 5.593, 9.787], [5.788, 2.383, 9.658], [8.58, 6.869, 10.667], [3.536, 9.066, 24.639], [3.357, 4.105, 19.15], [0.018, 0.475, 20.867], [5.112, 7.91, 18.754], [1.787, 2.666, 24.208], [1.788, 7.915, 24.206], [10.489, 4.431, 19.174], [7.039, 6.626, 24.575], [1.335, 2.964, 19.42], [3.536, 5.251, 23.108], [5.288, 7.914, 24.207], [3.56, 7.957, 20.747], [7.364, 7.66, 17.557], [1.976, 0.089, 18.954], [6.944, 5.397, 21.005], [0.041, 0.001, 23.108], [0.242, 8.116, 20.591], [8.109, 2.29, 16.32], [0.035, 3.816, 24.632], [5.286, 9.381, 22.819], [1.875, 1.358, 20.48], [5.251, 1.277, 20.515], [5.213, 6.722, 20.492], [0.324, 9.293, 18.757], [7.128, 4.336, 19.306], [6.92, 7.97, 20.582], [0.038, 6.627, 24.575], [3.539, 1.376, 24.581], [1.788, 4.13, 22.817], [6.857, 9.145, 18.862], [3.544, 9.22, 19.102], [8.79, 9.385, 22.815], [1.79, 1.404, 22.627], [8.791, 6.656, 22.621], [8.787, 2.664, 24.201], [0.038, 9.068, 24.633], [8.741, 1.076, 19.944], [7.035, 3.815, 24.628], [5.284, 1.402, 22.621], [7.039, 1.375, 24.572], [8.886, 7.318, 20.679], [1.855, 6.813, 20.474], [5.287, 6.653, 22.623], [1.943, 8.03, 18.768], [5.286, 2.665, 24.202], [8.787, 4.133, 22.814], [8.793, 1.405, 22.619], [0.037, 5.25, 23.106], [1.79, 6.652, 22.623], [7.038, 10.498, 23.106], [8.841, 9.139, 19.523], [3.538, 3.818, 24.634], [0.576, 10.08, 16.491], [7.036, 5.25, 23.106], [3.538, 10.5, 23.112], [0.079, 5.522, 20.956], [7.619, 0.473, 18.186], [5.174, 0.014, 18.915], [6.209, 2.617, 19.421], [3.541, 0.095, 20.97], [1.79, 9.379, 22.815], [8.789, 7.917, 24.203], [7.058, 0.299, 20.9], [3.537, 6.625, 24.578], [0.038, 1.376, 24.578], [5.285, 4.131, 22.812], [3.496, 5.425, 20.974], [7.038, 9.066, 24.632], [8.882, 3.122, 19.679], [10.007, 0.754, 18.335], [9.969, 4.788, 17.272], [3.03, 1.012, 15.423], [9.586, 3.561, 14.386], [3.644, 2.559, 20.408], [4.417, 10.055, 12.545], [9.087, 0.642, 16.586], [8.231, 9.719, 15.962], [5.199, 5.215, 19.066], [8.124, 4.12, 15.589], [8.86, 6.531, 17.229], [8.783, 5.935, 19.205], [9.801, 0.977, 14.712], [5.33, 1.609, 16.677], [1.668, 7.884, 15.309], [3.779, 3.542, 17.358], [2.081, 3.37, 14.943], [5.076, 6.188, 16.541], [3.54, 7.644, 13.459], [2.264, 9.864, 15.663], [6.563, 4.063, 14.814], [1.812, 5.432, 18.942], [9.82, 8.534, 14.227], [10.117, 7.823, 17.455], [3.545, 9.315, 16.893]]}, "structure_after_r2SCAN": {"cell_angstrom": [10.5, 10.5, 30.0], "elements": "O O O O O O O O O Si O O Si Si O Si Si Si O O O O O O O Si O O O O O Si O O O O O O O O O O Si Si Si O Si O O O Si O O O Si Si O O Si Si Si O Si O Si Si O O Si O Si Si O Hf O O Hf Hf Hf O O Hf Hf O O O O Hf O O O O Hf Hf Hf Hf Hf O O O O Hf Hf O O O Hf O Hf O O O Hf Hf O O Hf O O Hf O Hf O O O Hf Hf O O O O O O Hf O O O O O O O O O O O O O Nb O O Nb Nb O O Ba O O Ba Ba O Nb O O Ba O O", "tags": "0110111011010100010100100010011100100001110011011111110100010000010011112111221212211112112211111122211222221222112122222212122111112212221211111111111111111111111111", "positions_angstrom": [[2.528, 2.356, 7.904], [2.888, 8.386, 11.091], [9.265, 0.47, 10.64], [9.384, 2.866, 5.631], [2.691, 3.386, 12.385], [0.322, 4.288, 11.556], [2.001, 9.584, 13.508], [5.701, 1.542, 8.289], [4.891, 1.42, 10.666], [1.737, 7.984, 10.046], [9.777, 0.232, 5.901], [0.937, 6.72, 10.678], [1.121, 2.605, 8.678], [9.713, 2.008, 13.573], [4.651, 5.591, 5.361], [5.046, 5.304, 8.516], [5.757, 1.38, 6.676], [9.819, 9.657, 9.896], [10.267, 6.33, 7.717], [0.551, 1.948, 12.694], [6.161, 8.542, 8.019], [0.676, 4.146, 8.521], [1.133, 6.245, 13.253], [8.3, 8.687, 6.349], [2.06, 7.514, 8.502], [2.782, 2.344, 6.285], [6.873, 0.075, 11.698], [6.246, 7.569, 5.576], [6.214, 5.723, 7.484], [9.263, 6.406, 12.104], [0.895, 9.382, 10.024], [0.337, 5.842, 11.904], [2.756, 3.814, 5.597], [6.211, 10.37, 6.202], [7.303, 2.274, 10.253], [10.495, 1.789, 7.836], [9.468, 9.701, 8.355], [2.093, 6.323, 6.192], [4.251, 1.66, 6.063], [5.265, 9.209, 10.219], [1.293, 2.249, 10.224], [9.137, 8.365, 10.562], [6.706, 8.83, 6.522], [8.045, 3.649, 6.218], [3.169, 8.919, 12.608], [8.401, 1.923, 12.636], [3.29, 5.213, 6.18], [3.104, 5.492, 14.975], [8.539, 5.925, 15.308], [4.773, 6.666, 9.363], [5.312, 10.449, 11.252], [5.424, 3.961, 9.41], [7.281, 4.597, 17.234], [7.003, 7.154, 10.374], [1.117, 7.121, 7.231], [7.964, 1.202, 11.275], [1.428, 1.684, 5.636], [7.371, 4.934, 5.389], [9.78, 4.975, 8.483], [1.357, 2.985, 11.694], [6.162, 5.963, 5.878], [6.855, 2.518, 6.241], [9.676, 9.382, 6.784], [8.59, 4.231, 7.657], [10.389, 1.69, 6.205], [5.834, 7.904, 9.483], [3.717, 4.89, 7.71], [0.492, 8.458, 6.539], [2.411, 6.697, 14.24], [9.016, 5.591, 9.765], [5.777, 2.382, 9.66], [8.565, 6.86, 10.66], [3.496, 8.779, 24.525], [3.305, 3.858, 19.046], [-0.009, 0.205, 20.77], [5.082, 7.675, 18.668], [1.747, 2.378, 24.095], [1.748, 7.627, 24.093], [10.44, 4.173, 19.077], [6.999, 6.338, 24.462], [1.289, 2.715, 19.331], [3.496, 4.963, 22.995], [5.247, 7.626, 24.094], [3.52, 7.682, 20.652], [7.346, 7.448, 17.469], [1.944, -0.153, 18.84], [6.904, 5.117, 20.897], [0.001, -0.286, 22.994], [0.203, 7.847, 20.495], [8.097, 2.094, 16.258], [-0.005, 3.529, 24.519], [5.246, 9.094, 22.706], [1.839, 1.102, 20.367], [5.213, 1.022, 20.399], [5.178, 6.462, 20.383], [0.282, 9.053, 18.677], [7.087, 4.083, 19.193], [6.885, 7.704, 20.482], [-0.002, 6.34, 24.461], [3.499, 1.089, 24.468], [1.748, 3.843, 22.703], [6.826, 8.916, 18.779], [3.51, 8.97, 19.018], [8.75, 9.098, 22.702], [1.75, 1.116, 22.513], [8.751, 6.368, 22.507], [8.747, 2.376, 24.088], [-0.002, 8.781, 24.519], [8.705, 0.825, 19.866], [6.994, 3.527, 24.514], [5.244, 1.115, 22.507], [6.998, 1.088, 24.458], [8.841, 7.066, 20.586], [1.812, 6.548, 20.366], [5.247, 6.366, 22.51], [1.902, 7.793, 18.681], [5.246, 2.377, 24.088], [8.747, 3.846, 22.7], [8.753, 1.118, 22.506], [-0.003, 4.962, 22.993], [1.75, 6.365, 22.51], [6.998, 10.211, 22.992], [8.803, 8.912, 19.453], [3.497, 3.53, 24.521], [0.525, 9.866, 16.42], [6.996, 4.963, 22.993], [3.497, 10.212, 22.999], [0.044, 5.243, 20.853], [7.589, 0.248, 18.09], [5.136, -0.222, 18.805], [6.167, 2.372, 19.317], [3.504, -0.174, 20.861], [1.75, 9.091, 22.701], [8.749, 7.63, 24.09], [7.01, 0.026, 20.788], [3.497, 6.338, 24.465], [-0.002, 1.088, 24.465], [5.245, 3.844, 22.699], [3.456, 5.148, 20.86], [6.998, 8.779, 24.518], [8.835, 2.873, 19.573], [9.973, 0.519, 18.268], [9.929, 4.552, 17.18], [2.994, 0.838, 15.402], [9.626, 3.422, 14.375], [3.603, 2.281, 20.264], [4.4, 9.99, 12.503], [9.06, 0.427, 16.511], [8.207, 9.522, 15.849], [5.159, 4.975, 18.954], [8.09, 3.902, 15.512], [8.834, 6.304, 17.136], [8.744, 5.691, 19.112], [9.812, 0.816, 14.657], [5.334, 1.408, 16.593], [1.669, 7.72, 15.242], [3.742, 3.339, 17.247], [2.107, 3.217, 14.911], [5.077, 6.011, 16.444], [3.572, 7.551, 13.422], [2.24, 9.689, 15.624], [6.543, 3.816, 14.711], [1.763, 5.185, 18.822], [9.833, 8.346, 14.18], [10.087, 7.597, 17.355], [3.534, 9.094, 16.811]]}, "run_times": ["melt and quench of 2 cells with the learned potential PET-MAD, 64 runs (166 atoms): 2,887 to 5,037 s each on 4 vCPUs (AMD EPYC, Intel Xeon).", "r²SCAN relaxation, 128 runs (166 atoms): 111 to 1,310 s each on 16 vCPUs (AMD EPYC, Intel Xeon).", "HSE06 single point, 4 runs (166 atoms): 377 to 458 s each on 16 vCPUs (AMD EPYC)."]}